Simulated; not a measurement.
{"material": "amorphous Ge₆Se₅₇Te₃₇", "family": "selector and phase-change alloys", "design": {"base": "Se", "second": "Te", "second_percent": 37, "third": "Ge", "third_percent": 6, "fourth": null, "fourth_percent": 0}, "nominal_atomic_percent": {"Ge": 6.0, "Se": 57.0, "Te": 37.0}, "method": "One cell of this glass. A learned potential (a NEP) made a melt of about 100 atoms at 1400 K. The DFT code then cooled it on r²SCAN+rVV10's own forces, from 1200 to 300 K at 14 K/ps under 0.3 GPa, at Γ, with large-core PAW datasets, a cutoff of 300 eV, a smearing of 0.15 eV, steps of 10 fs and a loose convergence of the electrons. It then relaxed the atoms and the volume at 0 K, with its usual datasets. One cell's values scatter about the glass's. The load was chosen to bring six trial glasses near their measured densities when a learned potential cooled them. So fast a quench leaves more disorder than a real glass has, and the composition may really crystallise or unmix. The DFT code calculated the cells in r²SCAN+rVV10 at Γ, without spin. A cell counts as relaxed if no force is over 0.15 eV/Å. A learned potential proposes how the ions follow a strain or a field, and directions in which it slides are pinned. That can leave one cell's modulus a fifth too high. The moduli are Voigt's averages, an upper bound. Neighbours are counted within 0.4 Å of the sum of their covalent radii but not across four-membered rings, and their means are over the atoms. The mean bond length averages each kind of bond's median. The formation energy is from the elements' crystals, in the same build and at the same cutoff but on their own k-meshes, with no correction. The electrons' responses are plain r²SCAN's. ε∞ and the Born charges are by perturbation theory, on a shifted 2×2×2 mesh. The spectrum is the DFT code's, of independent electrons on a 2×2×2 mesh, with the empty bands raised by HSE06's shift. Tauc's line is fitted where α is 100,000 to 400,000 per cm. The index is at 1550 nm, from that spectrum alone. The index leaves out the defects' absorption, below the Tauc gap or under 0.25 eV in r²SCAN. From that cut up to the foot of the range of Tauc's fit, or to 0.2 eV above the cut if that is higher, ε₂ is capped by a curve of Tauc's form, (1 − cut/E)², which is scaled to meet the spectrum there, so that ε₂ falls to zero with no step. That shape is a choice. The cut, and the share of ε₂ that the cap keeps, are the whole glass's. A nearly gapless cell's index can be a fifth from the others'. In plain r²SCAN this cell's gap is 0.74 eV at Γ, but 0.66 eV on the spectrum's mesh, so a gap at Γ overstates its band gap.", "check_against_measurements": "None of these values has been checked against measurements.", "atoms_in_the_cell": {"Ge": 6, "Se": 57, "Te": 37}, "density_g_per_cm3": 4.781, "youngs_modulus_gpa": null, "mean_coordination": 2.2, "mean_bond_length_angstrom": 2.528, "formation_energy_ev_per_atom": 0.045, "static_dielectric_constant": 14.392, "refractive_index": 3.19, "tauc_gap_ev": 1.061, "bulk_modulus_gpa": null, "shear_modulus_gpa": null, "electronic_dielectric_constant": 9.862, "hse06_gap_between_levels_at_gamma_ev": 1.061, "failures": [], "structure_relaxed_by_dft": {"cubic_cell_side_angstrom": 14.97, "positions_angstrom": {"Ge": [[0.645, 6.197, 12.312], [5.948, 7.316, 2.804], [2.655, 12.049, 7.227], [0.252, 8.246, 5.052], [4.475, 4.706, 8.239], [1.375, 14.799, 5.362]], "Se": [[4.616, 10.753, 7.643], [12.619, 3.864, 4.75], [12.359, 7.74, 12.816], [2.813, 7.285, 12.34], [2.562, 8.546, 4.736], [8.533, 14.695, 6.453], [8.938, 8.535, 13.679], [4.925, 12.652, 2.597], [2.302, 12.627, 4.947], [5.393, 10.79, 3.901], [7.608, 2.08, 9.821], [0.68, 14.874, 7.655], [14.812, 9.713, 1.878], [14.368, 6.797, 6.741], [4.587, 5.397, 2.718], [10.767, 10.344, 10.774], [6.642, 13.437, 14.35], [9.128, 10.01, 0.475], [5.013, 1.825, 2.055], [13.965, 7.512, 11.151], [1.055, 4.228, 11.047], [5.643, 1.28, 8.833], [13.651, 13.069, 3.947], [8.201, 6.817, 2.218], [0.916, 10.614, 8.067], [7.053, 12.525, 1.495], [2.761, 14.092, 8.444], [9.223, 3.403, 7.026], [4.041, 2.789, 9.646], [3.054, 1.448, 4.863], [11.981, 0.148, 12.026], [8.176, 6.212, 8.536], [2.58, 8.297, 10.215], [14.877, 5.863, 14.548], [13.447, 13.392, 11.255], [11.481, 13.815, 3.201], [9.224, 13.786, 10.775], [14.634, 0.28, 3.778], [9.874, 9.708, 8.66], [13.494, 0.372, 0.503], [5.743, 6.614, 8.841], [10.167, 3.463, 0.375], [10.328, 2.19, 2.406], [0.016, 13.441, 0.316], [10.036, 6.756, 4.979], [5.283, 3.785, 6.144], [3.144, 10.545, 10.761], [2.053, 3.051, 1.023], [2.402, 5.734, 7.833], [5.329, 8.97, 1.229], [11.719, 8.531, 7.741], [2.224, 11.107, 14.475], [14.036, 7.823, 3.038], [3.367, 14.94, 13.907], [5.388, 7.302, 14.48], [7.168, 10.638, 11.479], [11.806, 3.557, 11.713]], "Te": [[9.304, 4.368, 11.874], [1.137, 8.746, 14.745], [6.44, 11.642, 6.113], [7.838, 0.671, 11.923], [8.74, 0.186, 2.042], [1.52, 0.281, 12.18], [12.274, 12.042, 9.509], [14.646, 4.304, 6.254], [14.306, 10.451, 6.102], [10.416, 1.462, 5.975], [7.464, 5.037, 5.611], [6.03, 7.723, 5.448], [13.563, 3.956, 2.32], [3.34, 6.104, 5.156], [12.685, 3.438, 9.325], [5.228, 2.94, 13.109], [11.666, 9.917, 1.065], [6.21, 5.303, 12.083], [11.485, 5.444, 1.317], [9.957, 12.593, 6.64], [10.913, 6.124, 7.36], [2.025, 14.664, 1.174], [6.673, 3.054, 0.494], [2.267, 5.646, 0.813], [10.245, 11.726, 4.006], [1.582, 3.136, 3.583], [9.411, 6.882, 10.74], [5.409, 11.618, 13.017], [8.669, 8.874, 5.493], [7.745, 6.249, 14.675], [7.372, 12.424, 9.671], [12.565, 10.257, 13.494], [6.75, 0.985, 3.752], [1.313, 11.591, 12.161], [11.481, 14.299, 14.366], [0.078, 2.505, 12.706], [12.247, 1.006, 8.184]]}}, "notes_on_the_results": {"why_null": "Values of youngs_modulus_gpa, bulk_modulus_gpa and shear_modulus_gpa that aren't known to be sound are left out."}, "run_times": ["melt and quench on a learned NEP in LAMMPS, and an anneal on PET-MAD-S 1.6, of which only 4 hot melts are used here, 6 runs (100 atoms): 622 to 1,171 s each on 4 vCPUs (AMD EPYC, Intel Xeon).", "r²SCAN+rVV10 dynamics in the DFT code, for one of a quench's four stages, 16 runs (100 atoms): 177 to 249 s each on one H100.", "r²SCAN+rVV10 relaxation, 4 runs (100 atoms): 126 to 367 s each on 8 vCPUs (AMD EPYC).", "r²SCAN optical spectrum and HSE06 levels in the DFT code, 4 runs (100 atoms): 129 to 329 s each on 16 vCPUs (AMD EPYC, Intel Xeon).", "r²SCAN+rVV10 elastic constants in the DFT code, with the ions' moves proposed by the learned potential PET-MAD-S 1.6, 4 runs (100 atoms): 298 to 529 s each on 16 vCPUs (AMD EPYC, Intel Xeon).", "r²SCAN response to a field in the DFT code, 4 runs (100 atoms): 24 to 28 s each on one H100.", "r²SCAN+rVV10 force constants in the DFT code, along moves proposed by the learned potential PET-MAD-S 1.6, 4 runs (100 atoms): 167 to 267 s each on 16 vCPUs (AMD EPYC, Intel Xeon)."]}